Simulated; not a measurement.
{"formula": "Rb5ICl4", "space_group": "C2/m", "property": "Bader charges", "method": {"name": "r²SCAN+rVV10, with Bader's analysis of the density", "program": "our DFT code", "known_error": "In our tests on over 100 crystals, our DFT code's and VASP's mean charges of an element differed by 0.01 e in the median, and by about 0.3 e at most, in perchlorates, where our DFT code's match a calculation with all the electrons."}, "notes": ["A Bader charge is not an oxidation state: in a salt it's usually smaller, and in an alloy it also counts how the atoms share the space.", "Our own script averages the atoms' charges, and gives any maximum of the density on a bond between two like atoms of a non-metal or metalloid to those atoms.", "The values leave out spin–orbit coupling.", "The remaining notes are on the crystal's structure and ground state.", "The gap of a halide in r²SCAN+rVV10 is typically 25 to 35% too narrow, by our tests.", "With spin–orbit coupling a gap in r²SCAN+rVV10 is usually too narrow, so it needn't be nearer the real one than the gap without."], "values": {"mean_charges_e": {"Rb": 0.85, "I": -0.8, "Cl": -0.86}, "mean_basin_volumes_Å3": {"Rb": 29.3, "I": 59.0, "Cl": 40.8}}, "structure": {"cell": {"a": 15.664, "b": 4.738, "c": 11.604, "beta": 119.38}, "sites": [["Rb", "2a", 0, 0, 0], ["Rb", "4i", 0.2053, 0, 0.8178], ["Rb", "4i", 0.3868, 0, 0.6108], ["I", "2c", 0, 0, 0.5], ["Cl", "4i", 0.2044, 0, 0.291], ["Cl", "4i", 0.4055, 0, 0.1015]], "relaxed_in": "r²SCAN+rVV10", "starting_structure": "a calculated one from the Alexandria database"}, "ground_state": {"method": "r²SCAN+rVV10", "program": "our DFT code", "energy_above_hull_meV_per_atom": 18, "magnetic_order": "none"}, "run_times": {"this_property": ["Our DFT code, r²SCAN+rVV10 single point with Bader charges (10 atoms, 108 k-points): 14 s on 16 vCPUs (Intel Xeon)."]}}